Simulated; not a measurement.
{"formula": "HfCoSb", "space_group": "F-43m", "property": "relaxed structure and ground state", "method": {"name": "B3LYP", "program": "dft", "in_general": "The crystal is relaxed with density functional theory in a plane-wave PAW code, using B3LYP, a hybrid functional that was fitted to molecules, with a fifth of exact exchange, with spin. DFT starts from a learned potential's guess (PET-MAD or PET-OMat) where that lies near the starting structure, and from the starting structure too where the guess goes far. A few collinear magnetic orders are tried wherever a moment survives, and the relaxation keeps the starting symmetry unless such an order lowers it. All this is at 0 K, for perfectly ordered crystals, without zero-point energy, spin–orbit coupling, a Hubbard U or long-range dispersion forces. Here r²SCAN relaxes each crystal first and searches its magnetic orders. B3LYP then relaxes it again on a coarser k-mesh, and its energy is corrected to the usual mesh by the change that r²SCAN shows between the two. In HSE06, where we tested it, that leaves an error of about 2 meV per atom in an insulator, and up to 20 in a metal. Where both functionals give a crystal no moments and a gap of over 0.15 eV, and r²SCAN shows that the coarser mesh displaces its structure, that is corrected in the same way.", "caveats": ["The hcp Co that was compared keeps the crystal's symmetry. In our tests in HSE06, a state of its d orbitals with lower symmetry lay up to 0.11 eV per atom below that, though still above fcc Co."]}, "notes": ["The hcp Co that was compared keeps the crystal's symmetry. In our tests in HSE06, a state of its d orbitals with lower symmetry lay up to 0.11 eV per atom below that, though still above fcc Co."], "structure": {"cell": {"a": 6.085}, "sites": [["Hf", "4a", 0, 0, 0], ["Co", "4c", 0.25, 0.25, 0.25], ["Sb", "4b", 0.5, 0.5, 0.5]], "relaxed_in": "B3LYP", "starting_structure": "a calculated one from the Open Quantum Materials Database", "before_relaxation": {"space_group": "F-43m", "cell": {"a": 6.026}, "sites": [["Hf", "4a", 0, 0, 0], ["Co", "4c", 0.25, 0.25, 0.25], ["Sb", "4b", 0.5, 0.5, 0.5]]}}, "values": {"volume_Å3_per_atom": 18.77, "density_g_per_cm3": 10.59, "band_gap_eV": 1.88, "least_direct_gap_eV": 2.81, "magnetic_order": "none"}, "notes_on_the_results": {"notes": ["Relaxed HfCoSb: space group F-43m, 3 atoms in the primitive cell, 18.77 Å³ per atom, 10.59 g/cm³", "Neighbours: Hf has 4 Co at 2.63 Å and 6 Sb at 3.04 Å. Co has 4 Sb at 2.63 Å and 4 Hf at 2.63 Å. Sb has 4 Co at 2.63 Å and 6 Hf at 3.04 Å.", "Elemental Sb couldn't be calculated in B3LYP, so there is no formation energy.", "Magnetism: no moments. No lower state with moments came from a search in r²SCAN, or from a start with high spins in B3LYP.", "r²SCAN had relaxed the crystal to 18.26 Å³ per atom.", "Band gap (B3LYP): 1.88 eV, indirect, from Γ to X. The least direct gap is 2.81 eV, at a point near k = (0.29, 0, 0). On this structure r²SCAN's gap is 1.28 eV, and its least direct gap is 1.98 eV. Here k is in the reciprocal axes of the conventional cell."]}, "run_times": {"this_calculation": ["The learned potential PET-OMat, first guess at the structure, which DFT may not use (3 atoms): 12 s on 4 vCPUs (AMD EPYC).", "r²SCAN single point, 4 runs (3 atoms): from 3 s (5×5×5 k-mesh) to 4 s (864 k-points) on 4 vCPUs (AMD EPYC), summing to 15 s.", "r²SCAN relaxation (3 atoms, 6×6×6 k-mesh, 4 steps): 5 s on 4 vCPUs (AMD EPYC).", "B3LYP single point, 2 runs (3 atoms, 5×5×5 k-mesh): 9 s and 16 s (spin-polarised) on 16 vCPUs (Intel Xeon).", "B3LYP single point (3 atoms, 5×5×5 k-mesh, spin-polarised): 25 s on 16 vCPUs (Intel Xeon).", "B3LYP relaxation (3 atoms, 5×5×5 k-mesh, 4 steps): 12 s on 16 vCPUs (Intel Xeon).", "r²SCAN single point with band energies, 3 runs (3 atoms, 6×6×6 k-mesh): from 4 s (bands at 45 k-points) to 4 s (bands at 19 k-points) on 4 vCPUs (AMD EPYC), summing to 12 s.", "B3LYP single point with band energies (3 atoms, 7×7×7 k-mesh, bands at 4 k-points): 17 s on 16 vCPUs (Intel Xeon).", "Together these used 24 vCPU-minutes."]}}